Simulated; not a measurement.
{"formula": "LaFeIrO6", "space_group": "P312", "property": "effective masses", "method": {"name": "r²SCAN+U without spin–orbit coupling or phonons, as the bare bands' conductivity masses, averaged over each edge's carriers at 300 K", "program": "The DFT code and BoltzTraP2 26.3.1"}, "notes": ["A carrier's mass is the harmonic mean over directions.", "The distance to the next band is the least at one k-point, among the states within 0.1 eV of the edge.", "Spin–orbit coupling on its heavy atoms can change the masses markedly.", "The moments are held in their order, which a real crystal may have lost at 300 K. Another order, even of nearly the same energy, can halve or double a heavy mass.", "Values are capped at 50 mₑ. A heavier mass is only rough, and the interpolation's noise can make it far too light.", "These masses can depend strongly on the U, and with the same U two codes differed by a quarter in one of our tests. Real carriers in such a crystal may hop as small polarons, which are left out.", "The remaining notes are on the crystal's structure and ground state.", "The magnetic orders were compared without spin–orbit coupling, which is strong on Ir, and can change which is lowest.", "r²SCAN+U can choose the wrong magnetic order, or give one to a crystal that really has none."], "caution": "Some of these results are doubtful; see the notes after them.", "structure": {"cell": {"a": 5.201, "c": 5.139}, "sites": [["La", "1a", 0, 0, 0], ["Fe", "1d", "1/3", "2/3", 0.5], ["Ir", "1f", "2/3", "1/3", 0.5], ["O", "6l", -0.0116, 0.3651, 0.7093]], "relaxed_in": "r²SCAN+U (U = 2.5 eV on Fe)", "starting_structure": "a guess, made by putting other elements into another crystal's structure, and relaxing or resizing it with learned potentials"}, "values": {"electron_mass_mₑ": 1.1, "electron_masses_by_direction_mₑ": {"in the ab plane": 0.73, "along c": "over 50"}, "electron_density_of_states_mass_mₑ": 1.9, "effective_density_of_conduction_states_at_300_K_per_cm3": 6.5e+19, "distance_to_the_next_conduction_band_of_its_spin_eV": 0.37, "hole_mass_mₑ": 5.9, "hole_masses_by_direction_mₑ": {"in the ab plane": 7.3, "along c": 4.3}, "hole_density_of_states_mass_mₑ": 14, "effective_density_of_valence_states_at_300_K_per_cm3": 1.3e+21, "distance_to_the_next_valence_band_of_its_spin_eV": 0.0}, "ground_state": {"method": "r²SCAN+U", "program": "dft", "energy_above_hull_meV_per_atom": 10, "magnetic_order": "antiferromagnetic"}, "notes_on_the_results": {"notes": ["Electrons: 0.73 mₑ in the ab plane and 1300 along c, with a harmonic mean of 1.09. Their density-of-states mass, with all bands and valleys, is 1.88 mₑ. At the edge's own wavevector, the next band of its spin lies 0.47 eV higher. Among the states within 0.1 eV of the edge, that vertical distance falls to about 0.37 eV.", "HSE06 puts a band edge in another valley, so the masses may differ from these.", "The gap of these bands, 0.62 eV, is well under HSE06's, 1.54, but HSE06 can overstate the gaps of such compounds, so either may be the nearer.", "The magnetic cell is twice as large as the crystal's primitive cell. That folds the bands, so the next band can be the same one, brought from another wavevector.", "The remaining notes are on the crystal's structure and ground state.", "The crystal has moments on Ir, which has no U, and in our tests on such compounds the gap in r²SCAN+U was typically a third of HSE06's."], "on_the_method": {"known_error": "We have no test on magnets or on bands as narrow as its holes', whose masses depend strongly on the functional and the U, and whose real carriers often hop as small polarons."}}, "run_times": {"this_property": ["r²SCAN+U single point with band energies, 6 runs (18 atoms, 196 k-points, spin-polarised): from 13 s (bands at 1 k-point) to 63 s (bands at 320 k-points) on 16 vCPUs (AMD EPYC), summing to 4.2 min.", "BoltzTraP2, band interpolation and Boltzmann transport (18 atoms, 16 bands, 301 irreducible k-points): 6 s on 4 vCPUs (AMD EPYC).", "Together these used 68 vCPU-minutes."]}}